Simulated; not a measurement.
{"formula": "Rb3Ag2CeF9", "space_group": "P-3m1", "property": "spin–orbit splittings at the band edges", "method": {"name": "r²SCAN with spin–orbit coupling", "program": "dft", "known_error": "In our tests on 11 semiconductors with no atom heavier than tellurium, r²SCAN's split-off energies were typically 5% under the measured ones (in Carrier and Wei, arXiv:cond-mat/0403409), while its gaps are usually too narrow, and its spin splittings have had only one test against measurement (Sakano et al., arXiv:1205.3005)."}, "notes": ["The bands, and so the gap, were made self-consistent with spin–orbit coupling, with no atom moved.", "The crystal has an inversion, which with time reversal keeps every level twofold, so no band's spins are split.", "The remaining notes are on the crystal's structure and ground state.", "r²SCAN puts Cu's and Ag's filled d levels too high, so such a compound's gap is typically 1 to 2 eV too narrow, and can close."], "structure": {"cell": {"a": 6.345, "c": 8.43}, "sites": [["Rb", "1a", 0, 0, 0], ["Rb", "2d", "1/3", "2/3", 0.2443], ["Ag", "2d", "1/3", "2/3", 0.8303], ["Ce", "1b", 0, 0, 0.5], ["F", "3e", 0.5, 0, 0], ["F", "6i", 0.1565, 0.8435, 0.6586]], "relaxed_in": "r²SCAN", "starting_structure": "a calculated one from the Alexandria database"}, "values": {"r²SCAN_gap_without_the_coupling_eV": 0.18, "r²SCAN_gap_with_the_coupling_eV": 0.15, "valence_top_at": "H", "conduction_bottom_at": "A", "valence_spin_splitting_meV": 0, "valence_spin_splitting_coefficient_α_eV_Å": 0, "conduction_spin_splitting_meV": 0, "conduction_spin_splitting_coefficient_α_eV_Å": 0}, "ground_state": {"method": "r²SCAN", "program": "dft", "energy_above_hull_meV_per_atom": 82, "magnetic_order": "none"}, "notes_on_the_results": {"notes": ["Without the coupling, neither edge is a threefold level that lies clear of the other bands, so no split-off energy is given."]}, "run_times": {"this_property": ["r²SCAN+SOC single point with band energies (15 atoms, 72 k-points, with a search for the band edges over many further k-points): 16 s on 16 vCPUs (Intel Xeon)."]}}